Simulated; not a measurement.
{"formula": "LaMg4Zn2", "space_group": "Cmmm", "property": "optical response and colour of a metal", "method": {"name": "r²SCAN", "program": "dft", "known_error": "In our tests on 21 metals, its reflectance near 633 nm missed the measured one by 4 percentage points in the median, but by 19 to 28 in copper, TiN and AuAl₂, and in an earlier test by 38 in VN."}, "notes": ["The spectrum is that of independent particles, without local fields or spin–orbit coupling. The free electrons' damping isn't calculated, but taken as 0.1 eV. The transitions between bands are smeared by 0.1 eV, and their lifetimes, which would smooth peaks and dips, are left out.", "A reflectance is a flat surface's at normal incidence, and the colour is that of its mirror reflection in daylight. They and ε are means over polarisations. The film is free-standing and has that mean ε, and the sunlight is AM1.5G. The sphere is far smaller than the wavelength, and a value for a range is a mean over photon energy. The dip is the lowest clear local minimum from 390 to 750 nm, and its place is only rough.", "r²SCAN misplaces the f levels of La, so the transitions from or to them are unreliable.", "The lowest plasmon is taken as the first energy at which ε₁ rises through zero with an ε₂ under 2, or under 5 if that zero is sharp. The strongest peak of energy loss can lie far higher. Over 8 eV ε₁ often grazes zero, so the plasmon can be many eV wide, and another zero could have counted. Its energy hasn't been tested against measurement."], "values": {"unscreened_plasma_energy_of_free_electrons_eV": 4.97, "least_unscreened_plasma_energy_over_polarisations_eV": 4.3, "polarisation_of_plasmon_and_onset": "along a", "lowest_plasmon_eV": 11.5, "interband_onset_eV": null, "reflectance_percent": {"450 nm": 65, "550 nm": 67, "633 nm": 67, "650 nm": 67}, "permittivity_at_633_nm": {"ε1": -12, "ε2": 20}, "dip_in_reflectance": {"wavelength_nm": 420, "reflectance_percent": 63}, "interband_ε2": {"0.5 eV": 82, "0.75 eV": 52, "1 eV": 33, "1.25 eV": 24, "1.5 eV": 27, "2 eV": 20, "3 eV": 11, "5 eV": 3.2}, "plasmonic_quality_−ε1/ε2_at_633_nm": 0.58, "colour_CIELAB": {"L*": 85, "a*": -1, "b*": 2, "C*": 2}, "sunlight_absorbed_by_an_opaque_piece_percent": 30, "daylight_through_a_10_nm_film_percent": 23, "width_of_hyperbolic_range_eV": 0.0, "absorption_of_a_small_sphere_in_water_um2_per_um3": {"400 to 700 nm": 16, "700 to 1350 nm": 4.5}, "mean_interband_ε2_from_800_to_2500_nm": 40}, "structure": {"cell": {"a": 4.439, "b": 15.764, "c": 4.549}, "sites": [["La", "2a", 0, 0, 0], ["Mg", "4i", 0, 0.3211, 0], ["Mg", "4j", 0, 0.1792, 0.5], ["Zn", "4j", 0, 0.423, 0.5]], "relaxed_in": "r²SCAN", "starting_structure": "a calculated one from the Alexandria database"}, "ground_state": {"method": "r²SCAN", "program": "dft", "energy_above_hull_meV_per_atom": 3, "magnetic_order": "none"}, "notes_on_the_results": {"notes": ["The free electrons' plasma energy is 4.97 eV (5.6 along a, 4.3 along b and 4.9 along c). The plasmon is given for light polarised along a, where the crystal conducts best. With the transitions between bands, the lowest plasmon lies at 11.50 eV, where that polarisation's ε₁ rises through zero and ε₂, with the free electrons' part, is 0.22.", "For light polarised along a, the ε₂ of the transitions between bands is already over 1 at 0.3 eV, the lowest energy that is looked at, so no onset is given. A clear window, in which it stays under 1 just above the plasmon, is looked for only where the plasmon lies under 5 eV.", "At 633 nm, depending on the polarisation, it reflects 64% along a, 71% along b and 65% along c, a contrast of 7 points.", "The absorption of a small sphere of it in water has no strong, clear peak between 0.5 and 5 eV, but rises to 198 μm² per μm³ by 5 eV. The sphere's plasmon needs ε₁ near −3.5 and a small ε₂."]}, "run_times": {"this_property": ["r²SCAN single point with independent-particle optics (7 atoms, 400 k-points, 100-point k-mesh for the optics, 98 bands, k·p interpolation between the k-points): 61 s on 4 vCPUs (AMD EPYC)."]}}